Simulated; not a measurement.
{"formula": "RbGeI3", "space_group": "P2_12_12_1", "property": "orbital make-up of the electronic states", "method": {"name": "r²SCAN+rVV10, with Löwdin's projections of the states", "program": "our DFT code", "known_error": "In our tests on 61 crystals, our DFT code and VASP agreed within 0.05 eV on a centre and 1 point on a share nine times in ten, but another choice of orbitals often changes a share by 10 to 60% of itself, and typically moves a centre by 0.1 eV, or by 0.3 for an early metal's d and 0.7 for a metal's p."}, "notes": ["Our DFT code projects the states on free atoms' orbitals, made orthogonal by Löwdin's method, and our own script averages over energy, so counts and shares are approximate.", "A shell's centre is the mean energy of the middle 80% of its filled states, over all its element's atoms, and its marks are the means around their 10% and 90% points. Its count includes its share of the bonds, so a formally empty shell has one too.", "Energies are from the valence-band top, and states are counted down to −17 eV. A shell may have gaps between its marks, so its centre is a mean and needn't be a level. Weight in a distant band can pull a mark far out, and the centre too.", "The shares of the highest filled and the lowest empty state are means over any states that are degenerate with them. Those within 0.3 eV can differ, since a flatter band nearby can outweigh that state.", "The rest of the states lies in shells that aren't named, such as most elements' outer s, or in no orbital, as between the atoms. Most metals' empty p shells aren't projected on, so their neighbours' counts and shares take in part of that weight.", "These states are calculated without spin–orbit coupling, which would split I 5p and Rb 4p.", "The remaining notes are on the crystal's structure and ground state.", "The gap of a halide in r²SCAN+rVV10 is typically 25 to 35% too narrow, by our tests.", "With spin–orbit coupling a gap in r²SCAN+rVV10 is usually too narrow, so it needn't be nearer the real one than the gap without."], "caution": "The crystal's structure or ground state is in some doubt; see the notes after the results.", "structure": {"cell": {"a": 4.482, "b": 10.151, "c": 16.785}, "sites": [["Rb", "4a", 0.0046, 0.1717, 0.3295], ["Ge", "4a", 0.0304, 0.4088, 0.9383], ["I", "4a", 0.0081, 0.7751, 0.3874], ["I", "4a", 0.0068, 0.5412, 0.7899], ["I", "4a", 0.0119, 0.417, 0.5014]], "relaxed_in": "r²SCAN+rVV10", "starting_structure": "a calculated one from the Materials Project"}, "values": {"filled_shells": {"Rb 4p": {"electrons_per_atom": 6.0, "centre_eV": -10.51, "lower_mark_eV": -10.6, "upper_mark_eV": -10.4}, "Ge 4s": {"electrons_per_atom": 2.0, "centre_eV": -6.45, "lower_mark_eV": -9.5, "upper_mark_eV": -0.4}, "Ge 4p": {"electrons_per_atom": 1.9, "centre_eV": null, "lower_mark_eV": null, "upper_mark_eV": -1.7}, "I 5p": {"electrons_per_atom": 5.3, "centre_eV": -1.82, "lower_mark_eV": -3.5, "upper_mark_eV": -0.7}}, "shares_within_0.3_eV_of_the_valence_band_top_percent": {"I 5p": 78, "Ge 4s": 18, "Ge 4p": 2, "the rest": 1}, "shares_within_0.3_eV_of_the_conduction_band_bottom_percent": {"Ge 4p": 71, "I 5p": 17, "the rest": 13}, "shares_of_the_highest_filled_state_percent": {"I 5p": 78, "Ge 4s": 19, "Ge 4p": 2, "the rest": 1}, "shares_of_the_lowest_empty_state_percent": {"Ge 4p": 74, "I 5p": 12, "the rest": 14}}, "ground_state": {"method": "r²SCAN+rVV10", "program": "our DFT code", "energy_above_hull_meV_per_atom": 0, "magnetic_order": "none"}, "notes_on_the_results": {"notes": ["Part of Ge 4p lies far down, among the s bands, which pull its lower mark down to −10.7 eV, and can pull its centre too, which comes out at −3.56 eV, so neither is given as a value.", "The highest energy at which Rb 4p holds most of the states is −10.39 eV, and the next band begins 2.60 eV above that.", "The remaining notes are on the crystal's structure and ground state.", "The ground state's band edges weren't searched for again with spin–orbit coupling, so its gap with that may be too wide."]}, "run_times": {"this_property": ["Our DFT code, r²SCAN+rVV10 single point with density of states (20 atoms, 54 k-points, 312-point k-mesh for the density of states): 3.3 min on 16 vCPUs (AMD EPYC)."]}}